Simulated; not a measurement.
{"formula": "RbCuAm2S4", "space_group": "Cmcm", "property": "orbital make-up of the electronic states", "method": {"name": "r²SCAN, with Löwdin's projections of the states", "program": "our DFT code", "known_error": "In our tests on 61 crystals, our DFT code and VASP agreed within 0.05 eV on a centre and 1 point on a share nine times in ten, but another choice of orbitals often changes a share by 10 to 60% of itself, and typically moves a centre by 0.1 eV, or by 0.3 for an early metal's d and 0.7 for a metal's p."}, "notes": ["Our DFT code projects the states on free atoms' orbitals, made orthogonal by Löwdin's method, and our own script averages over energy, so counts and shares are approximate.", "A shell's centre is the mean energy of the middle 80% of its filled states, over all its element's atoms, and its marks are the means around their 10% and 90% points. Its count includes its share of the bonds, so a formally empty shell has one too.", "Energies are from the Fermi level, and states are counted down to −12 eV, or −17 for Rb 4p, Am 6d and S 3p. A shell may have gaps between its marks, so its centre is a mean and needn't be a level. Weight in a distant band can pull a mark far out, and the centre too.", "In reality the 5f states of Am are much changed by spin–orbit coupling and by correlation, which are left out, so their figures are only a rough guide.", "Densities of states are of both spins, and are converged to about 5%, except beside narrow peaks and in dips. Those at the Fermi level are averaged over about 0.1 eV, so beside a steep edge they take in its tail.", "The empty d shell of Rb isn't projected on, though those of Ca, Sr and Ba are. So the other atoms' figures take in part of that weight, and can read up to about a fifth higher than they would beside one of those three.", "The rest of the states lies in shells that aren't named, such as most elements' outer s, or in no orbital, as between the atoms. Most metals' empty p shells aren't projected on, so their neighbours' counts and shares take in part of that weight.", "The d shell of Am is wide enough to take in part of the neighbours' states, so its weight in the filled states and at the Fermi level can be too high.", "These states are calculated without spin–orbit coupling, which would split Rb 4p.", "The remaining notes are on the crystal's structure and ground state.", "Nearly all the compounds of Am from which the hull is built are copies of like elements' compounds, so a missing competing phase is likelier than usual.", "A partly filled 5f shell has several states in r²SCAN, and a calculation can end in one that is up to 0.1 eV per atom above the lowest, with another gap and another ranking of the magnetic orders. In our tests against measurement, r²SCAN bound trivalent americium too weakly, by about 0.8 eV for each Am atom, and tetravalent by 0.4. So it can make americium divalent where it really isn't.", "The ground state's moments on americium are the spins alone, without the orbital moments that spin–orbit coupling brings. In trivalent americium, the usual kind, the orbital moment cancels the spin, so americium may really have no moment.", "r²SCAN puts the filled 5f levels of americium too high and the empty ones too low, which can close a gap, and then makes its magnetic order unreliable.", "r²SCAN can give a metal moments that are too large, or that the real one lacks, and can choose the wrong order."], "caution": "The crystal's structure or ground state is in some doubt; see the notes after the results.", "values": {"filled_shells": {"Rb 4p": {"electrons_per_atom": 6.0, "centre_eV": -10.92, "lower_mark_eV": -11.1, "upper_mark_eV": -10.8}, "Cu 3d": {"electrons_per_atom": 9.6, "centre_eV": -2.39, "lower_mark_eV": -3.9, "upper_mark_eV": -1.1}, "Am 6d": {"electrons_per_atom": 2.0, "centre_eV": null, "lower_mark_eV": null, "upper_mark_eV": -1.5}, "Am 5f": {"electrons_per_atom": 6.5, "centre_eV": -0.68, "lower_mark_eV": -1.7, "upper_mark_eV": -0.3}, "S 3p": {"electrons_per_atom": 4.7, "centre_eV": -3.0, "lower_mark_eV": -4.5, "upper_mark_eV": -1.3}}, "states_at_the_fermi_level_per_eV_per_atom": 0.61, "mean_states_per_eV_per_atom_in_ranges_from_the_fermi_level": {"−1.5 to 0 eV": 1.37, "−0.3 to 0 eV": 0.69, "0 to 0.3 eV": 0.54, "0 to 1.5 eV": 0.17}, "shares_at_the_fermi_level_percent": {"Am 5f": 66, "S 3p": 22, "Cu 3d": 6, "Am 6d": 3, "the rest": 3}, "states_at_the_fermi_level_per_eV_per_atom_of_its_element": {"Cu 3d": 0.28, "Am 6d": 0.08, "Am 5f": 1.6, "S 3p": 0.27}}, "structure": {"cell": {"a": 4.049, "b": 13.946, "c": 13.879}, "sites": [["Rb", "4c", 0, 0.1036, 0.25], ["Cu", "4c", 0, 0.8323, 0.25], ["Am", "8f", 0, 0.3659, 0.0582], ["S", "4a", 0, 0, 0], ["S", "4c", 0, 0.4184, 0.25], ["S", "8f", 0, 0.2592, 0.6118]], "relaxed_in": "r²SCAN", "starting_structure": "a guess, made by putting other elements into another crystal's structure, with its cell estimated from like compounds, by learned potentials and a fit to DFT's volumes"}, "ground_state": {"method": "r²SCAN", "program": "our DFT code", "energy_above_hull_meV_per_atom": 0, "magnetic_order": "ferromagnetic"}, "notes_on_the_results": {"notes": ["Part of Am 6d lies far down, among the s bands, which pull its lower mark down to −12.8 eV, and can pull its centre too, which comes out at −4.88 eV, so neither is given as a value.", "Within 1.5 eV of the Fermi level the density of states, per eV and atom and averaged over about 0.1 eV, is highest (3.17) at −0.70 eV. It stays above half of that from −0.88 to −0.43 eV. Unaveraged, it is under 0.002, as in a gap or a very light band, from about +0.77 to +1.27 eV.", "The remaining notes are on the crystal's structure and ground state.", "Spin–orbit coupling takes the ground state's density of states at the Fermi level from 0.61 to 0.81 per eV per atom. So large a change may come from a sharp peak, and is then unreliable."]}, "run_times": {"this_property": ["Our DFT code, r²SCAN single point with density of states (16 atoms, 243 k-points, 1,445-point k-mesh for the density of states, spin-polarised): 5.4 min on 16 vCPUs (Intel Xeon)."]}}